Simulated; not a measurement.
{"formula": "OsTe2", "space_group": "Pnnm", "property": "orbital make-up of the electronic states", "method": {"name": "r²SCAN, with Löwdin's projections of the states", "program": "our DFT code", "known_error": "In our tests on 61 crystals, our DFT code and VASP agreed within 0.05 eV on a centre and 1 point on a share nine times in ten, but another choice of orbitals often changes a share by 10 to 60% of itself, and typically moves a centre by 0.1 eV, or by 0.3 for an early metal's d and 0.7 for a metal's p."}, "notes": ["Our DFT code projects the states on free atoms' orbitals, made orthogonal by Löwdin's method, and our own script averages over energy, so counts and shares are approximate.", "A shell's centre is the mean energy of the middle 80% of its filled states, over all its element's atoms, and its marks are the means around their 10% and 90% points. Its count includes its share of the bonds, so a formally empty shell has one too.", "Energies are from the valence-band top, and states are counted down to −12 eV, or −17 for Te 5s and Te 5p. A shell may have gaps between its marks, so its centre is a mean and needn't be a level. Weight in a distant band can pull a mark far out, and the centre too.", "The shares of the highest filled and the lowest empty state are means over any states that are degenerate with them. Those within 0.3 eV can differ, since a flatter band nearby can outweigh that state.", "The rest of the states lies in shells that aren't named, such as most elements' outer s, or in no orbital, as between the atoms. Most metals' empty p shells aren't projected on, so their neighbours' counts and shares take in part of that weight.", "These states are calculated without spin–orbit coupling, which would split Os 5d and Te 5p."], "caution": "The crystal's structure or ground state is in some doubt; see the notes after the results.", "values": {"filled_shells": {"Os 5d": {"electrons_per_atom": 7.3, "centre_eV": -2.29, "lower_mark_eV": -5.1, "upper_mark_eV": -0.8}, "Te 5s": {"electrons_per_atom": 1.8, "centre_eV": -12.08, "lower_mark_eV": -13.5, "upper_mark_eV": -8.4}, "Te 5p": {"electrons_per_atom": 4.0, "centre_eV": -4.02, "lower_mark_eV": -6.6, "upper_mark_eV": -1.4}}, "shares_within_0.3_eV_of_the_valence_band_top_percent": {"Os 5d": 49, "Te 5p": 44, "Te 5s": 1, "the rest": 6}, "shares_within_0.3_eV_of_the_conduction_band_bottom_percent": {"Te 5p": 70, "Os 5d": 18, "Te 5s": 5, "the rest": 7}, "shares_of_the_highest_filled_state_percent": {"Te 5p": 65, "Os 5d": 29, "the rest": 6}, "shares_of_the_lowest_empty_state_percent": {"Te 5p": 71, "Os 5d": 16, "Te 5s": 6, "the rest": 7}}, "structure": {"cell": {"a": 5.32, "b": 6.436, "c": 4.072}, "sites": [["Os", "2a", 0, 0, 0], ["Te", "4g", 0.2224, 0.367, 0]], "relaxed_in": "r²SCAN", "starting_structure": "a calculated one from the Materials Cloud three-dimensional crystals database, as copied in the data set Massive Atomic Diversity"}, "ground_state": {"method": "r²SCAN", "program": "our DFT code", "energy_above_hull_meV_per_atom": 0, "magnetic_order": "none"}, "notes_on_the_results": {"notes": ["The remaining notes are on the crystal's structure and ground state.", "Without spin–orbit coupling, a narrow gap in r²SCAN of a compound of Sb, Te, Hg or Tl can be too wide as well as too narrow."]}, "run_times": {"this_property": ["Our DFT code, r²SCAN single point with density of states (6 atoms, 210 k-points, 1,386-point k-mesh for the density of states): 9 s on 16 vCPUs (AMD EPYC)."]}}